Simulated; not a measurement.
{"formula": "Rb2PtNpO6", "space_group": "I4/mmm", "property": "orbital make-up of the electronic states", "method": {"name": "r²SCAN, with Löwdin's projections of the states", "program": "our DFT code", "known_error": "In our tests on 61 crystals, our DFT code and VASP agreed within 0.05 eV on a centre and 1 point on a share nine times in ten, but another choice of orbitals often changes a share by 10 to 60% of itself, and typically moves a centre by 0.1 eV, or by 0.3 for an early metal's d and 0.7 for a metal's p."}, "notes": ["Our DFT code projects the states on free atoms' orbitals, made orthogonal by Löwdin's method, and our own script averages over energy, so counts and shares are approximate.", "A shell's centre is the mean energy of the middle 80% of its filled states, over all its element's atoms, and its marks are the means around their 10% and 90% points. Its count includes its share of the bonds, so a formally empty shell has one too.", "What a shell has below the lowest energy that is counted, as in the 2s bands of N, O and F, is left out, so its count can be short.", "Energies are from the Fermi level, and states are counted down to −12 eV, or −17 for Rb 4p. A shell may have gaps between its marks, so its centre is a mean and needn't be a level. Weight in a distant band can pull a mark far out, and the centre too.", "In reality the 5f states of Np are much changed by spin–orbit coupling and by correlation, which are left out, so their figures are only a rough guide.", "Densities of states are of both spins, and are converged to about 5%, except beside narrow peaks and in dips. Those at the Fermi level are averaged over about 0.1 eV, so beside a steep edge they take in its tail.", "The empty d shell of Rb isn't projected on, though those of Ca, Sr and Ba are. So the other atoms' figures take in part of that weight, and can read up to about a fifth higher than they would beside one of those three.", "The rest of the states lies in shells that aren't named, such as most elements' outer s, or in no orbital, as between the atoms. Most metals' empty p shells aren't projected on, so their neighbours' counts and shares take in part of that weight.", "The d shell of Np is wide enough to take in part of the neighbours' states, so its weight in the filled states and at the Fermi level can be too high.", "These states are calculated without spin–orbit coupling, which would split Pt 5d and Rb 4p.", "The remaining notes are on the crystal's structure and ground state.", "A partly filled 5f shell has several states in r²SCAN, and a calculation can end in one that is up to 0.1 eV per atom above the lowest, with another gap and another ranking of the magnetic orders.", "The ground state's moments on neptunium are the spins alone, without the orbital moments that spin–orbit coupling brings. The real moments on neptunium, and their order, may be quite different, or they may vanish.", "r²SCAN puts the filled 5f levels of neptunium too high and the empty ones too low, which can close a gap, and then makes its magnetic order unreliable.", "Without a U, r²SCAN can turn an insulating oxide or halide with moments into a metal.", "The magnetic orders were compared without spin–orbit coupling, which is strong on Pt, and can change which is lowest.", "r²SCAN can give a metal moments that are too large, or that the real one lacks, and can choose the wrong order."], "caution": "The crystal's structure or ground state is in some doubt; see the notes after the results.", "values": {"filled_shells": {"Rb 4p": {"electrons_per_atom": 6.0, "centre_eV": -10.29, "lower_mark_eV": -10.5, "upper_mark_eV": -10.1}, "Pt 5d": {"electrons_per_atom": 7.7, "centre_eV": -3.57, "lower_mark_eV": -6.4, "upper_mark_eV": -0.6}, "Np 6d": {"electrons_per_atom": 1.8, "centre_eV": -4.64, "lower_mark_eV": -7.4, "upper_mark_eV": -2.6}, "Np 5f": {"electrons_per_atom": 3.6, "centre_eV": -2.95, "lower_mark_eV": -4.6, "upper_mark_eV": -0.7}, "O 2p": {"electrons_per_atom": 4.6, "centre_eV": -3.59, "lower_mark_eV": -5.9, "upper_mark_eV": -1.4}}, "states_at_the_fermi_level_per_eV_per_atom": 0.23, "mean_states_per_eV_per_atom_in_ranges_from_the_fermi_level": {"−1.5 to 0 eV": 0.37, "−0.3 to 0 eV": 0.22, "0 to 0.3 eV": 0.31, "0 to 1.5 eV": 0.53}, "shares_at_the_fermi_level_percent": {"O 2p": 49, "Pt 5d": 35, "Np 5f": 13, "Np 6d": 1, "the rest": 2}, "states_at_the_fermi_level_per_eV_per_atom_of_its_element": {"Pt 5d": 0.79, "Np 6d": 0.025, "Np 5f": 0.29, "O 2p": 0.18}}, "structure": {"cell": {"a": 5.739, "c": 10.24}, "sites": [["Rb", "4d", 0, 0.5, 0.25], ["Pt", "2a", 0, 0, 0], ["Np", "2b", 0, 0, 0.5], ["O", "4e", 0, 0, 0.3199], ["O", "8h", 0.2372, 0.2372, 0]], "relaxed_in": "r²SCAN", "starting_structure": "a calculated one from the Alexandria database"}, "ground_state": {"method": "r²SCAN", "program": "our DFT code", "energy_above_hull_meV_per_atom": 91, "magnetic_order": "ferrimagnetic"}, "notes_on_the_results": {"notes": ["Within 1.5 eV of the Fermi level the density of states, per eV and atom and averaged over about 0.1 eV, is highest (1.19) at +0.45 eV. It stays above half of that from +0.38 to +0.53 eV. Within 1.5 eV of the Fermi level it is lowest (0.16) at +0.65 eV.", "The remaining notes are on the crystal's structure and ground state.", "A distortion to a lower symmetry strains the crystal by up to 0.3% and shifts atoms by up to 0.03 Å, which is averaged out in the structure that is given.", "Spin–orbit coupling takes the ground state's density of states at the Fermi level from 0.23 to 0.29 per eV per atom."]}, "run_times": {"this_property": ["Our DFT code, r²SCAN single point with density of states (10 atoms, 7×7×7 k-mesh, 13×13×13 k-mesh for the density of states, spin-polarised): 63 s on 16 vCPUs (Intel Xeon)."]}}